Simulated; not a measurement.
{"formula": "Ni14PtZn", "space_group": "Amm2", "property": "Bader charges", "method": {"name": "r²SCAN, with Bader's analysis of the density", "program": "our DFT code", "known_error": "In our tests on over 100 crystals, our DFT code's and VASP's mean charges of an element differed by 0.01 e in the median, and by about 0.3 e at most, in perchlorates, where our DFT code's match a calculation with all the electrons."}, "notes": ["Sites are numbered by element in the order of the structure's list, and are given only where an element's atoms differ by 0.05 e or more.", "A Bader charge is not an oxidation state: in a salt it's usually smaller, and in an alloy it also counts how the atoms share the space.", "Our own script averages the atoms' charges, and gives any maximum of the density on a bond between two like atoms of a non-metal or metalloid to those atoms.", "Electrons between the atoms, as in an electride, count as an atom's unless the density has a maximum there.", "The values leave out spin–orbit coupling.", "The remaining notes are on the crystal's structure and ground state.", "r²SCAN can give a metal moments that are too large, or that the real one lacks, and can choose the wrong order."], "structure": {"cell": {"a": 8.169, "b": 4.993, "c": 8.668}, "sites": [["Ni", "2a", 0, 0, 0.0003], ["Ni", "2a", 0, 0, 0.5], ["Ni", "4c", 0.2447, 0, 0.1637], ["Ni", "4c", 0.2462, 0, 0.6655], ["Ni", "4d", 0, 0.2509, 0.749], ["Ni", "4e", 0.5, 0.2498, 0.0829], ["Ni", "8f", 0.2423, 0.2474, 0.9174], ["Pt", "2b", 0.5, 0, 0.3321], ["Zn", "2b", 0.5, 0, 0.8331]], "relaxed_in": "r²SCAN", "starting_structure": "a calculated one from the Alexandria database"}, "values": {"mean_charges_e": {"Ni": 0.02, "Pt": -0.76, "Zn": 0.43}, "charges_of_unlike_sites_e": {"Ni1": -0.04, "Ni2": 0.01, "Ni3": 0.06, "Ni4": 0.01, "Ni5": -0.01, "Ni6": 0.04, "Ni7": 0.04}, "mean_basin_volumes_Å3": {"Ni": 10.7, "Pt": 16.3, "Zn": 10.0}}, "ground_state": {"method": "r²SCAN", "program": "our DFT code", "energy_above_hull_meV_per_atom": 52, "magnetic_order": "ferromagnetic"}, "run_times": {"this_property": ["Our DFT code, r²SCAN single point with Bader charges (16 atoms, 1,296 k-points, spin-polarised): 11 min on 16 vCPUs (Intel Xeon)."]}}